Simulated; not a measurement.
{"formula": "FeTi3S6", "space_group": "R-3", "property": "plasma frequency and Fermi velocity", "method": {"name": "r²SCAN", "program": "The DFT code and BoltzTraP2 26.3.1", "known_error": "In our tests on 28 metals, its plasma frequencies missed the measured ones by 13% in the median and were mostly too high, most of all in the magnets Fe and FeSn, at 1.7 and 2.6 times the measured."}, "notes": ["BoltzTraP2 interpolated the bands from 1784 irreducible k-points. The sums over the Fermi surface are at 300 K, without spin–orbit coupling. The plasma frequency is Drude's, unscreened. All electrons are taken to have one mean free path λ, which isn't calculated. Correlations that make electrons heavier are left out.", "These are the figures of the magnetic order that is given, and can change much with that order.", "The remaining notes are on the crystal's structure and ground state.", "Without a U, r²SCAN can turn an insulating sulfide or selenide with moments into a metal, as r²SCAN did GaV₄S₈ in our tests, though most such metals had no gap in HSE06 either.", "r²SCAN can give a metal moments that are too large, or that the real one lacks, and can choose the wrong order."], "caution": "The crystal's structure or ground state is in some doubt; see the notes after the results.", "structure": {"cell": {"a": 5.967, "c": 17.126}, "sites": [["Fe", "3a", 0, 0, 0], ["Ti", "3b", 0, 0, 0.5], ["Ti", "6c", 0, 0, 0.1671], ["S", "18f", 0.0018, 0.3342, 0.0834]], "relaxed_in": "r²SCAN", "starting_structure": "a calculated one from the Alexandria database"}, "values": {"plasma_frequency_eV": 1.7, "rms_fermi_velocity_1e5_m_per_s": 2.43, "resistivity_times_mean_free_path_1e-16_ohm_m2": 44.7, "lowest_plasma_frequency_eV": 1.18, "highest_plasma_frequency_eV": 1.9, "resistivity_times_mean_free_path_along_best_axis_1e-16_ohm_m2": 37.0, "resistivity_times_mean_free_path_along_worst_axis_1e-16_ohm_m2": 76.8, "spin_polarisation_of_current_percent": -20}, "ground_state": {"method": "r²SCAN", "program": "dft", "energy_above_hull_meV_per_atom": 0, "magnetic_order": "ferrimagnetic"}, "notes_on_the_results": {"notes": ["The plasma frequency is 1.90 eV in the ab plane and 1.18 along c, with a root mean square of 1.70.", "The resistivity times λ is 37.0 × 10⁻¹⁶ Ω m² in the ab plane and 76.8 along c, with a harmonic mean of 44.7.", "The mean plasma frequency is 1.07 eV for the majority spin and 1.31 eV for the minority spin, which add in squares. In these sums the two spins have 0.09 and 0.23 states per eV and atom, with root-mean-square velocities of 2.86 and 2.23 × 10⁵ m/s. With one relaxation time, the current's spin polarisation is 20%, in favour of the minority spin.", "The remaining notes are on the crystal's structure and ground state.", "Learned potentials relaxed some other structures of this formula and put them higher, and DFT didn't calculate them, so one may still be lower."]}, "run_times": {"this_property": ["r²SCAN single point with band energies, 9 runs (10 atoms, 1,024 k-points, spin-polarised): from 23 s (bands at 78 k-points) to 40 s (bands at 604 k-points) on 16 vCPUs, summing to 4.5 min.", "BoltzTraP2, band interpolation and Boltzmann transport, 4 runs (10 atoms, 9 bands): from 5 s (78 irreducible k-points) to 20 s (1,784 irreducible k-points) on 4 vCPUs (AMD EPYC), summing to 38 s.", "Together these used 74 vCPU-minutes."]}}